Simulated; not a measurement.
{"formula": "Sr2Sn(OH)8", "space_group": "P2_1/c", "property": "surface energy and band edges", "of": {"face": "(0 0 1)", "termination": "half a plane of O4H2, with 2 H at 0.39 Å beneath it as cut"}, "method": {"name": "r²SCAN on a slab, with HSE06 for the band edges that are marked so", "program": "dft", "known_error": "In our tests on ten faces, ionisation energies were on average 0.4 eV off in HSE06 and 0.8 in r²SCAN, and up to 1.1 and 1.7 too low (MgO), and seven faces' affinities 0.3 and 0.4 eV off on average, and up to 0.9 and 1.2; the surface energy is untested."}, "notes": ["The band edges are the crystal's own, and leave out the face's states in the gap.", "The cut leaves half of one plane on each side, and a face that ends in a whole plane can have very different values.", "The slab is bare and stoichiometric. A learned potential (PET-OMat) chose its cut and starting positions, from which r²SCAN relaxed it, with its middle held. A reconstruction may have been missed.", "The values leave out spin–orbit coupling.", "The remaining notes are on the crystal's structure and ground state.", "The gap in r²SCAN is typically 20 to 30% too narrow, by our tests."], "caution": "Some of these results are doubtful; see the notes after them.", "structure": {"cell": {"a": 5.998, "b": 11.065, "c": 6.102, "beta": 112.88}, "sites": [["Sr", "4e", 0.2738, 0.1294, 0.6044], ["Sn", "2a", 0, 0, 0], ["O", "4e", 0.0159, 0.1723, 0.8702], ["O", "4e", 0.1175, 0.5605, 0.2442], ["O", "4e", 0.3524, 0.0268, 0.2402], ["O", "4e", 0.4435, 0.7267, 0.4706], ["H", "4e", 0.144, 0.6997, 0.7365], ["H", "4e", 0.2397, 0.6241, 0.3257], ["H", "4e", 0.3624, 0.7416, 0.0673], ["H", "4e", 0.4231, 0.0858, 0.1686]], "relaxed_in": "r²SCAN", "starting_structure": "a measured one from the Crystallography Open Database", "slab": {"atoms": 114, "thickness_A": 16.9, "surface_cell": {"a": 6.0, "b": 11.06, "gamma": 90.0}}}, "values": {"surface_energy_J_per_m2": 0.71, "ionisation_energy_eV": 6.48, "electron_affinity_eV": 1.84, "ionisation_energy_hse06_eV": 7.3, "electron_affinity_hse06_eV": 1.53, "gap_at_face_eV": 4.11, "filled_surface_states_above_valence_top_eV": 0.27, "empty_surface_states_below_conduction_bottom_eV": 0.26, "tensile_surface_stress_averaged_over_directions_N_per_m": 0.2, "outer_atoms_move_out_from_slab_middle_A": {"H": 0.26, "O": {"least": -0.05, "greatest": 0.18}}}, "ground_state": {"method": "r²SCAN", "program": "dft", "energy_above_hull_meV_per_atom": 0, "magnetic_order": "none"}, "notes_on_the_results": {"notes": ["Relaxing forms new O–H bonds of 0.96 Å in place of severed ones.", "It moves H atoms by up to 4.5 Å, so the values are of a face that has rearranged, and may no longer end as it was cut.", "The cut breaks 12.1 Sr–O (2.68 to 2.71 Å), 3.0 O–H (1.00 Å) and 3.0 Sn–O (2.06 Å) bonds per nm², besides 3.0 H···O (1.98 Å) hydrogen bonds, for the two new faces together.", "Another cut of this face, which the learned potential puts about as low or lower, wasn't calculated to the end or failed a check.", "The remaining notes are on the crystal's structure and ground state.", "Learned potentials relaxed some other structures of this formula and put them higher, and DFT didn't calculate them, so one may still be lower."]}, "run_times": {"this_property": ["The learned potential PET-OMat, first guess at the structure, which DFT may not use (38 atoms): 8 s on 4 vCPUs (Intel Xeon).", "The learned potential PET-OMat, screening and relaxations of candidate slabs, 4 runs: from 2.8 min (at most 128 atoms, 1 face) to 12 min (at most 128 atoms, 10 faces) on 16 vCPUs (Intel Xeon), summing to 30 min.", "r²SCAN relaxation in a fixed cell, 8 runs (cell with vacuum): from 22 s (38 atoms, 9 k-points, 7 steps) to 2.7 min (114 atoms, 6 k-points, 11 steps) on 16 vCPUs (Intel Xeon), summing to 9.4 min.", "r²SCAN single point, 13 runs: from 12 s (38 atoms, 40 k-points) to 63 s (114 atoms, 8 k-points, cell with vacuum) on 16 vCPUs (Intel Xeon), summing to 7.7 min.", "r²SCAN single point (38 atoms, 6 k-points, cell with vacuum): 30 s on 4 vCPUs (Intel Xeon).", "r²SCAN single point with band energies, 4 runs (cell with vacuum): from 87 s (114 atoms, 8 k-points, bands at 14 k-points) to 3.4 min (114 atoms, 8 k-points, bands at 18 k-points) on 16 vCPUs (Intel Xeon), summing to 8.2 min.", "r²SCAN single point with band energies, 2 runs (38 atoms, 18 k-points, bands at 1 k-point): 17 s each on 4 vCPUs (Intel Xeon).", "HSE06 single point with band energies (38 atoms, 18 k-points, bands at 2 k-points): 22 s on 16 vCPUs (Intel Xeon).", "HSE06 single point, 3 runs (cell with vacuum): from 54 s (38 atoms, 6 k-points) to 1.7 min (76 atoms, 6 k-points) on 16 vCPUs, summing to 4.1 min.", "Together these used 16 vCPU-hours.", "These runs were for 4 cuts of its faces together."]}}